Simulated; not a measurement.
{"formula": "Sm3InS6", "space_group": "Pnnm", "property": "effective masses", "method": {"name": "r²SCAN without spin–orbit coupling or phonons, as the bare bands' conductivity masses, averaged over each edge's carriers at 300 K", "program": "Our DFT code and BoltzTraP2 26.3.1", "known_error": "We have no test with 4f electrons in the core, and in our tests against HSE06 with spin–orbit coupling, r²SCAN's mean masses were 8% off for the electrons of 12 semiconductors and 13% off for the holes of nine, which were mostly too light."}, "notes": ["A carrier's mass is the harmonic mean over directions.", "The distance to the next band is the least at one k-point, among the states within 0.1 eV of the edge.", "Spin–orbit coupling on its heavy atoms can change the masses markedly.", "Real 4f levels, which are left out, can lie within the gap, and then take the place of a band edge.", "The remaining notes are on the crystal's structure and ground state.", "Sm is calculated as trivalent, with its 4f electrons held in the core, so their moment and levels are left out. Its PAW file is pslibrary's, regenerated with an added f projector that was set by agreement with VASP.", "Sm's empty 4f level may really lie below the conduction band, and narrow the gap.", "The gap in r²SCAN is typically 20 to 30% too narrow, by our tests."], "values": {"electron_mass_mₑ": 0.56, "electron_masses_by_direction_mₑ": {"along c": 0.33, "along a": 0.6, "along b": 1.4}, "electron_density_of_states_mass_mₑ": 0.65, "effective_density_of_conduction_states_at_300_K_per_cm3": 1.3e+19, "conduction_bottom_at": "Γ", "distance_to_the_next_conduction_band_eV": 0.0, "hole_mass_mₑ": 1.6, "hole_masses_by_direction_mₑ": {"along b": 1.0, "along c": 2.2, "along a": 2.5}, "hole_density_of_states_mass_mₑ": 3.2, "effective_density_of_valence_states_at_300_K_per_cm3": 1.4e+20, "valence_top_at": "Γ", "distance_to_the_next_valence_band_eV": 0.0}, "structure": {"cell": {"a": 13.709, "b": 16.65, "c": 3.918}, "sites": [["Sm", "4g", 0.2482, 0.1059, 0], ["Sm", "4g", 0.311, 0.8538, 0], ["Sm", "4g", 0.4597, 0.2768, 0], ["In", "2a", 0, 0, 0], ["In", "2c", 0, 0.5, 0], ["S", "4g", 0.1114, 0.2528, 0], ["S", "4g", 0.1121, 0.885, 0], ["S", "4g", 0.182, 0.7135, 0], ["S", "4g", 0.1896, 0.4801, 0], ["S", "4g", 0.4054, 0.584, 0], ["S", "4g", 0.4794, 0.1034, 0]], "relaxed_in": "r²SCAN", "starting_structure": "a measured one from the Crystallography Open Database"}, "ground_state": {"method": "r²SCAN", "program": "our DFT code", "energy_above_hull_meV_per_atom": 0, "magnetic_order_without_4f_moments": "none"}, "run_times": {"this_property": ["Our DFT code, r²SCAN single point with band energies, 6 runs (40 atoms, 12 k-points): from 22 s (bands at 22 k-points) to 3.1 min (bands at 320 k-points) on 16 vCPUs (AMD EPYC), summing to 11 min.", "BoltzTraP2, band interpolation and Boltzmann transport (40 atoms, 13 bands, 455 irreducible k-points): 18 s on 4 vCPUs (AMD EPYC).", "Together these used 2.9 vCPU-hours."]}}